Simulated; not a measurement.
{"formula": "Sc5AsSe4", "space_group": "Immm", "property": "phonon-limited electrical resistivity", "method": {"name": "Harmonic phonons and their coupling to the electrons by linear response in r²SCAN, without spin–orbit coupling, and then the Boltzmann equation, whose result our own script scales to the converged plasma energy", "program": "dft", "known_error": "In our tests it gave 0.35 to 1.6 times the measured resistivities of 37 compounds, and typically 0.85 times."}, "notes": ["The mesh of phonons stands for a supercell 12 Å wide. The electrons' smearing of 0.4 eV, with which the phonons were calculated, can hide a weak charge-density wave. For the sums over the Fermi surface, the phonons and their coupling were interpolated onto a much denser mesh.", "The resistivity that is given without an axis is the inverse of the conductivity's mean over directions, the mean free path is a mean too, and the plasma energy a root mean square.", "Spin fluctuations are left out, and if they are strong here they would add to the resistivity.", "In our tests on 20 superconductors, λ in r²SCAN was typically 1.5 times the value inferred from experiment."], "caution": "Some of these results are doubtful; see the notes after them.", "structure": {"cell": {"a": 3.865, "b": 5.454, "c": 19.349}, "sites": [["Sc", "2a", 0, 0, 0], ["Sc", "4i", 0, 0, 0.2013], ["Sc", "4i", 0, 0, 0.4045], ["As", "2d", 0.5, 0, 0.5], ["Se", "4j", 0.5, 0, 0.1011], ["Se", "4j", 0.5, 0, 0.3011]], "relaxed_in": "r²SCAN", "starting_structure": "a calculated one from the Alexandria database"}, "values": {"resistivity_300K_microohm_cm": 36, "resistivity_by_axis_300K_microohm_cm": {"a": 37, "b": 37, "c": 35}, "resistivity_rise_300K_percent_per_K": 0.36, "resistivity_77K_microohm_cm": 6.2, "resistivity_of_8nm_wire_along_best_of_three_axes_300K_microohm_cm": 45, "current_weighted_mean_free_path_300K_nm": 3.3, "drude_lifetime_300K_fs": 5.0, "electronic_thermal_conductivity_by_wiedemann_franz_300K_W_per_m_K": 20, "plasma_energy_eV": 5.2, "plasma_energy_by_axis_eV": {"a": 5.1, "b": 5.5, "c": 5.1}, "root_mean_square_fermi_speed_1e6_m_per_s": 0.62, "states_of_both_spins_at_fermi_level_per_eV_per_atom": 0.54, "electron_phonon_coupling_lambda": 0.63, "transport_electron_phonon_coupling": 0.88, "phonon_energy_below_which_half_of_the_transport_coupling_lies_meV": 14, "phonon_energy_below_which_half_of_the_resistivity_at_77K_lies_meV": 13}, "ground_state": {"method": "r²SCAN", "program": "dft", "energy_above_hull_meV_per_atom": 20, "magnetic_order": "none"}, "notes_on_the_results": {"notes": ["In μΩ cm, the resistivity is 1207 times the transport coupling, λ_tr, over the square of the plasma energy in eV, times 0.97 for how fully 300 K excites the phonons, and times 0.96 for the rest: the current favours the states that scatter least, and the bands change within kT of the Fermi level. The rise with temperature and the value at 77 K are by Ziman's formula, which at 77 K lay 10 to 80% above the full Boltzmann equation in our tests.", "The wire is a square one along b, the best of three directions at right angles, whose walls scatter every electron diffusely. Wires in other directions may differ: in our two tests on cubic metals, they gave up to 7% more in NiAl, and about twice as much in ReO₃.", "The mean free path isn't scaled to the converged plasma energy, and its convergence with the mesh for the Fermi surface wasn't checked. With an eighth of the points on the mesh for the Fermi surface, the resistivity comes out 3% lower, and changes by up to 3% along single directions, and the wire's differs by 2%. The full mesh's density of states is within 3% of the converged one. The phonons' own mesh wasn't refined. The phonons were calculated directly at none of the wavevectors that would double the primitive cell, so an instability there could be missed."]}, "run_times": {"this_property": ["r²SCAN single point, 2 runs (10 atoms): 10 s (48 k-points) and 14 s (480 k-points) on 4 vCPUs (Intel Xeon).", "r²SCAN relaxation (10 atoms, 240 k-points, 4 steps): 45 s on 4 vCPUs (Intel Xeon Platinum 8375C).", "r²SCAN DFPT electron–phonon coupling with its ground state, Boltzmann resistivity and Eliashberg equations (10 atoms, 243 k-points, 9-point q-mesh, 4,608-point fine k- and q-mesh): 25 min on 60 vCPUs (Intel Xeon).", "Together these used 26 vCPU-hours."]}}